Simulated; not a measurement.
{"material": "amorphous SiO₂/largely crystalline HfO₂ with an oxide layer of 50% Ba and 50% Po", "family": "dipole layers between amorphous silica and largely crystalline hafnia", "design": {"dopant": "Ba", "codopant": "Po", "share": 50}, "added_cations_1e14_per_cm2": {"Ba": 3.63, "Po": 3.63}, "method": "Learned potentials made this structure. NEP89 quenched the two films, and PET-MAD relaxed them, and then, with every mass set to 25 u, melted the middle of the stack at 5000 K, held it at 3200 K for 4.5 ps, cooled it to 1400 K in 9 ps and then to 100 K, and relaxed it. r²SCAN at 500 eV (PAW, Γ point, dipole correction) then relaxed it for up to 12 steps, towards 0.12 eV/Å. Atoms tagged 0 stayed where the potentials put them, and those tagged 2 moved as one body. The undoped stacks' and crystalline oxides' values were calculated beforehand in the DFT code, with the same PAW files. A threshold shift is the vacuum step of a blank, which is the same stack with a layer of HfO₂, less this stack's.", "check_against_measurements": "This method missed its check: for six elements, differences between mean shifts were 0.32 V off, where 0.25 was allowed and predicting no change gives 0.44. That supports a large change's direction, and not its size. The other quantities are unchecked. No measured shift was compared for Ba. No measured shift was compared for Po.", "limits": "There is no silicon channel, gate metal or fixed charge, and the layer was put at the interface by hand. The potentials have no explicit long-range electrostatics. PET-MAD's energies favour large dipoles more than r²SCAN's do, so it probably exaggerates differences between layers. The slab's free faces can set its gap. The melt's height is fixed by an assumed volume for each oxide, which the added thickness mostly repeats.", "note": "This is one small glass. Its step scatters from glass to glass by 0.6 to 1.2 V, depending on the layer, so only the mean of many is a prediction. A state's shares are as the DFT code divides it among the atoms, and another division would give other shares.", "zero_of_the_shifts": "The blank only adds HfO₂ to HfO₂, which should shift nothing, yet its vacuum step lies 0.26 ± 0.05 V from that of the stack with no layer, for an unknown cause. So the zero of these shifts is unsure by about that much, and those from the blank were mostly more negative than the measured ones.", "threshold_shift_of_all_cells_V": {"mean": -1.152, "standard_error": 0.073, "cells": 127, "mean_from_the_stack_with_no_layer": -0.888}, "r2SCAN": {"vacuum_step_hafnia_less_silica_eV": -0.746, "slab_gap_eV": 3.401, "highest_filled_state_shares": {"O": 0.94, "Si": 0.01, "Hf": 0.02, "Ba": 0.01, "Po": 0.02}, "lowest_empty_state_shares": {"O": 0.47, "Si": 0.01, "Hf": 0.02, "Ba": 0.01, "Po": 0.48}, "threshold_shift_V": -1.112, "largest_force_left_eV_per_angstrom": 0.788, "dopants": {"Ba": {"effective_coordination_number": 6.03, "oxygen_bond_angstrom": 2.755, "share_of_its_oxygens_on_Si": 0.5, "share_of_its_oxygens_on_Hf": 0.4}, "Po": {"effective_coordination_number": 4.47, "oxygen_bond_angstrom": 2.141, "share_of_its_oxygens_on_Si": 0.29, "share_of_its_oxygens_on_Hf": 0.47}}, "Si_O_Si_bridges": 43, "oxygens_on_one_Si": 10, "O_O_bonds": 0}, "structure_from_the_learned_potentials": {"cell_angstrom": [10.5, 10.5, 30.0], "elements": "O O Si O Si O O O O O Si Si O O O O O O O Si O O Si O O O O O Si O O O O Si O Si O Si O O Si O O O Si O O O Si O Si Si Si Si Si O O O O O O O O O Si Si Si Si O Si O Si Hf O O O Hf Hf O O O O O O Hf Hf O O O O O O O O O O O O O O O Hf Hf O O Hf Hf O O Hf Hf O O O Hf O O Hf Hf Hf O Hf O O O O O Hf O O Hf Hf O Hf O O O O Hf Hf O O Hf Hf Ba O Po Po Po O O Ba Po O Ba O O O O O Ba O O O", "tags": "00010011011110000011101100110101000001010110010010111111110011111000000011221221212122212111122122222211211112222122112211212112221121111212111211111111111111111111", "positions_angstrom": [[3.497, 2.172, 6.487], [4.709, 10.22, 8.814], [0.591, 2.062, 8.849], [7.426, 2.542, 9.635], [2.102, 1.363, 6.498], [1.678, 7.81, 5.39], [0.834, 2.194, 10.44], [2.861, 3.816, 10.779], [9.574, 1.588, 8.506], [8.824, 0.489, 10.656], [6.79, 3.98, 9.96], [8.982, 5.489, 11.703], [5.486, 3.759, 10.904], [1.025, 2.388, 5.832], [9.637, 4.157, 6.58], [4.038, 8.484, 6.042], [7.383, 0.137, 8.456], [5.687, 0.768, 6.647], [4.035, 4.694, 12.99], [4.172, 4.573, 11.379], [10.012, 6.169, 10.624], [10.448, 8.305, 9.122], [4.628, 0.99, 9.832], [7.78, 4.839, 10.877], [1.365, 6.654, 7.77], [8.922, 6.267, 8.201], [8.14, 7.939, 10.289], [2.302, 7.725, 10.053], [2.509, 8.99, 6.148], [7.36, 1.76, 16.22], [2.26, 10.498, 5.622], [3.198, 1.187, 10.522], [4.19, 7.248, 8.418], [8.236, 1.189, 9.324], [9.948, 6.637, 5.855], [6.011, 10.142, 7.789], [7.526, 5.428, 6.161], [3.923, 7.422, 9.998], [5.747, 3.474, 6.562], [4.285, 9.836, 13.233], [4.978, 2.168, 7.102], [8.386, 6.74, 12.58], [9.098, 9.284, 12.512], [4.911, 2.234, 8.745], [9.001, 5.64, 6.709], [6.593, 8.791, 12.347], [5.216, 6.1, 6.522], [1.629, 1.094, 8.046], [9.423, 3.053, 13.56], [0.963, 3.523, 8.209], [8.038, 8.215, 11.924], [9.343, 7.163, 9.492], [5.231, 9.622, 11.977], [2.272, 2.329, 11.197], [1.408, 7.402, 15.741], [4.255, 6.045, 10.729], [4.488, 8.599, 10.91], [2.326, 2.353, 12.804], [6.573, 4.87, 8.615], [2.074, 9.091, 7.7], [0.713, 0.124, 12.244], [5.591, 0.495, 11.08], [9.093, 1.589, 12.94], [1.145, 6.483, 17.069], [9.645, 0.288, 12.061], [6.244, 4.941, 7.008], [4.938, 7.596, 7.05], [1.471, 7.997, 8.696], [6.199, 8.6, 7.322], [1.042, 6.544, 6.171], [1.518, 5.007, 5.887], [0.704, 3.779, 6.607], [9.746, 9.154, 20.523], [4.524, 2.677, 20.792], [6.304, 6.556, 22.795], [9.804, 4.032, 22.605], [4.405, 1.251, 19.381], [8.054, 5.44, 23.087], [8.049, 9.319, 24.541], [7.966, 10.36, 20.936], [6.304, 4.031, 22.604], [8.057, 5.192, 20.979], [2.803, 6.555, 22.797], [8.049, 2.734, 20.319], [4.553, 5.441, 23.087], [1.052, 0.193, 23.073], [8.057, 6.88, 24.607], [6.397, 5.203, 19.041], [9.803, 1.312, 22.787], [9.826, 0.007, 19.067], [0.99, 7.937, 20.581], [0.301, 3.03, 14.438], [8.08, 9.91, 17.008], [4.551, 9.32, 24.545], [4.553, 6.88, 24.61], [1.071, 5.198, 20.866], [6.3, 9.283, 22.592], [4.552, 4.066, 24.556], [9.804, 6.558, 22.785], [4.551, 1.624, 24.602], [9.804, 9.286, 22.59], [6.304, 8.03, 24.178], [4.586, 6.471, 19.296], [4.589, 10.46, 20.952], [2.803, 9.281, 22.591], [8.014, 6.486, 19.406], [9.816, 3.749, 20.362], [1.045, 2.634, 20.701], [5.825, 4.351, 15.62], [1.052, 5.44, 23.086], [9.804, 8.028, 24.172], [1.054, 4.067, 24.558], [1.053, 1.624, 24.604], [4.542, 5.208, 20.925], [2.803, 8.029, 24.178], [2.802, 1.307, 22.786], [10.2, 2.714, 18.583], [9.95, 9.438, 17.243], [9.803, 2.774, 24.185], [6.303, 2.773, 24.184], [5.893, 2.529, 18.645], [1.051, 1.214, 19.089], [8.052, 4.066, 24.56], [2.717, 8.338, 15.535], [2.801, 4.031, 22.602], [2.885, 7.668, 18.932], [6.344, 7.711, 18.852], [4.551, 0.191, 23.072], [1.048, 6.879, 24.608], [6.303, 1.308, 22.789], [6.338, 3.76, 20.455], [2.741, 3.796, 20.492], [8.053, 1.624, 24.606], [2.785, 9.046, 20.464], [1.068, 10.446, 20.905], [2.814, 5.141, 18.974], [4.603, 7.966, 20.724], [1.052, 9.319, 24.544], [1.162, 6.492, 19.152], [8.053, 0.194, 23.072], [4.553, 6.159, 17.156], [8.06, 7.881, 20.79], [6.333, 9.118, 20.463], [2.803, 2.773, 24.182], [10.055, 4.27, 16.604], [4.509, 2.021, 15.834], [6.23, 2.558, 14.764], [7.611, 1.172, 18.201], [4.196, 4.113, 16.899], [2.525, 4.003, 15.552], [0.784, 0.458, 17.099], [1.911, 8.521, 12.682], [1.95, 4.425, 13.645], [9.744, 4.295, 12.488], [2.249, 0.844, 14.991], [9.735, 5.35, 18.977], [1.296, 6.415, 14.404], [5.982, 10.426, 18.747], [0.122, 8.428, 15.656], [2.85, 10.426, 18.985], [5.118, 8.486, 16.33], [2.819, 2.448, 18.815], [8.211, 3.577, 14.478], [9.695, 7.92, 18.682]]}, "structure_after_r2SCAN": {"cell_angstrom": [10.5, 10.5, 30.0], "elements": "O O Si O Si O O O O O Si Si O O O O O O O Si O O Si O O O O O Si O O O O Si O Si O Si O O Si O O O Si O O O Si O Si Si Si Si Si O O O O O O O O O Si Si Si Si O Si O Si Hf O O O Hf Hf O O O O O O Hf Hf O O O O O O O O O O O O O O O Hf Hf O O Hf Hf O O Hf Hf O O O Hf O O Hf Hf Hf O Hf O O O O O Hf O O Hf Hf O Hf O O O O Hf Hf O O Hf Hf Ba O Po Po Po O O Ba Po O Ba O O O O O Ba O O O", "tags": "00010011011110000011101100110101000001010110010010111111110011111000000011221221212122212111122122222211211112222122112211212112221121111212111211111111111111111111", "positions_angstrom": [[3.497, 2.172, 6.487], [4.709, 10.22, 8.814], [0.591, 2.062, 8.849], [7.42, 2.54, 9.672], [2.102, 1.363, 6.498], [1.678, 7.81, 5.39], [0.825, 2.183, 10.43], [2.838, 3.811, 10.694], [9.574, 1.588, 8.506], [8.827, 0.451, 10.632], [6.746, 3.978, 9.976], [8.965, 5.452, 11.665], [5.433, 3.769, 10.922], [1.025, 2.388, 5.832], [9.637, 4.157, 6.58], [4.038, 8.484, 6.042], [7.383, 0.137, 8.456], [5.687, 0.768, 6.647], [3.78, 4.895, 12.896], [4.102, 4.611, 11.341], [10.013, 6.112, 10.589], [10.448, 8.305, 9.122], [4.633, 0.989, 9.839], [7.705, 4.881, 10.877], [1.365, 6.654, 7.77], [8.922, 6.267, 8.201], [8.157, 7.904, 10.282], [2.316, 7.746, 10.046], [2.509, 8.99, 6.148], [7.374, 2.672, 16.716], [2.26, 10.498, 5.622], [3.22, 1.194, 10.566], [4.19, 7.248, 8.418], [8.236, 1.189, 9.324], [9.948, 6.637, 5.855], [6.011, 10.142, 7.789], [7.526, 5.428, 6.161], [3.935, 7.443, 9.991], [5.747, 3.474, 6.562], [4.448, 9.826, 13.289], [4.978, 2.168, 7.102], [8.442, 6.708, 12.584], [9.183, 9.232, 12.467], [4.911, 2.234, 8.745], [9.001, 5.64, 6.709], [6.668, 8.779, 12.303], [5.216, 6.1, 6.522], [1.629, 1.094, 8.046], [9.334, 2.997, 13.473], [0.963, 3.523, 8.209], [8.102, 8.175, 11.913], [9.361, 7.144, 9.486], [5.312, 9.613, 11.974], [2.258, 2.348, 11.184], [0.917, 7.576, 15.53], [4.281, 6.043, 10.64], [4.499, 8.598, 10.941], [2.23, 2.454, 12.785], [6.573, 4.87, 8.615], [2.074, 9.091, 7.7], [0.778, 0.098, 12.132], [5.619, 0.485, 11.065], [9.175, 1.486, 12.928], [0.594, 6.611, 16.814], [9.702, 0.232, 12.0], [6.244, 4.941, 7.008], [4.938, 7.596, 7.05], [1.471, 7.997, 8.696], [6.199, 8.6, 7.322], [1.042, 6.544, 6.171], [1.518, 5.007, 5.887], [0.704, 3.779, 6.607], [9.103, 9.239, 20.225], [3.866, 2.83, 20.501], [5.674, 6.735, 22.51], [9.174, 4.212, 22.32], [3.834, 1.372, 19.054], [7.424, 5.62, 22.802], [7.419, 9.499, 24.256], [7.356, 10.564, 20.602], [5.674, 4.211, 22.318], [7.426, 5.362, 20.671], [2.173, 6.735, 22.511], [7.433, 2.886, 20.228], [3.923, 5.621, 22.802], [0.422, 0.372, 22.788], [7.426, 7.06, 24.322], [5.759, 5.32, 18.698], [9.172, 1.492, 22.502], [9.244, 0.066, 18.749], [0.324, 8.093, 20.185], [0.151, 3.124, 14.442], [7.491, 10.314, 16.427], [3.921, 9.5, 24.26], [3.923, 7.059, 24.325], [0.467, 5.351, 20.59], [5.67, 9.463, 22.306], [3.921, 4.246, 24.271], [9.173, 6.738, 22.5], [3.921, 1.804, 24.316], [9.174, 9.466, 22.304], [5.674, 8.21, 23.892], [3.978, 6.672, 19.016], [3.905, 10.635, 20.672], [2.173, 9.461, 22.306], [7.402, 6.683, 19.092], [9.215, 3.979, 20.161], [0.424, 2.814, 20.37], [5.484, 4.109, 15.332], [0.422, 5.62, 22.801], [9.174, 8.208, 23.887], [0.424, 4.246, 24.273], [0.422, 1.804, 24.319], [3.972, 5.383, 20.634], [2.173, 8.209, 23.893], [2.172, 1.487, 22.5], [9.3, 2.7, 18.459], [9.233, 9.65, 16.843], [9.173, 2.954, 23.9], [5.673, 2.953, 23.898], [5.453, 2.63, 18.605], [0.46, 1.33, 18.824], [7.422, 4.246, 24.274], [2.208, 8.559, 15.391], [2.171, 4.211, 22.317], [2.292, 7.812, 18.658], [5.726, 7.852, 18.585], [3.921, 0.371, 22.786], [0.418, 7.059, 24.322], [5.672, 1.487, 22.504], [5.653, 3.974, 20.222], [2.138, 3.92, 20.206], [7.422, 1.804, 24.32], [2.159, 9.217, 20.176], [0.456, 10.607, 20.605], [2.267, 5.281, 18.693], [3.973, 8.125, 20.451], [0.422, 9.499, 24.258], [0.616, 6.59, 18.843], [7.423, 0.374, 22.787], [4.084, 6.322, 16.792], [7.422, 8.03, 20.531], [5.678, 9.285, 20.176], [2.173, 2.953, 23.896], [9.358, 4.351, 16.361], [4.541, 1.413, 16.103], [6.226, 2.196, 15.151], [7.289, 1.476, 18.483], [4.04, 4.343, 16.744], [2.503, 3.987, 15.403], [0.11, 0.691, 16.819], [2.119, 8.599, 12.686], [1.77, 4.515, 13.574], [9.712, 4.21, 12.382], [1.933, 1.006, 15.061], [9.16, 5.49, 18.721], [1.03, 6.523, 14.23], [5.354, 10.512, 18.553], [-0.397, 8.563, 15.406], [2.231, 10.551, 18.659], [4.81, 9.12, 16.194], [2.19, 2.577, 18.505], [8.019, 3.449, 14.238], [8.82, 8.089, 18.302]]}, "run_times": ["melt and quench of 2 cells with the learned potential PET-MAD, 64 runs (164 atoms): 2,503 to 6,316 s each on 4 vCPUs (AMD EPYC, Intel Xeon).", "r²SCAN relaxation, 127 runs (164 atoms): 469 to 2,619 s each on 16 vCPUs (AMD EPYC, Intel Xeon).", "HSE06 single point, 4 runs (164 atoms): 750 to 1,124 s each on 16 vCPUs (AMD EPYC, Intel Xeon)."]}